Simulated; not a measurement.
{"formula": "RbNaThSe3", "space_group": "P2_1/m", "property": "relaxed structure and formation energy", "method": {"name": "r²SCAN+rVV10", "program": "our DFT code"}, "notes": ["The values with spin–orbit coupling rest on a further run, with no atom moved. All the others leave it out. In our tests on ThN and ThTe, the coupling raised the formation energy by 0.01 eV per atom in our DFT code, but by 0.06 and 0.03 in VASP.", "The hull is built from a list of measured and predicted phases of these elements, in the same method. Most of those were relaxed by a learned potential and then loosely by DFT, which in a few left the potential's cell as it was.", "In our tests the cohesive energies of Th to Cm missed by up to 1 eV per atom.", "A label such as Se1 counts that element's sites, in the structure's order.", "The formation energy is relative to bcc Rb, bcc Na, fcc Th and trigonal Se.", "Our list of phases has no other structure of this formula, so none was compared.", "Thorium has no stable isotope, so this crystal is radioactive.", "The gap in r²SCAN+rVV10 is typically 20 to 30% too narrow, by our tests."], "caution": "Some of these results are doubtful; see the notes after them.", "structure": {"cell": {"a": 8.18, "b": 4.368, "c": 10.268, "beta": 93.13}, "sites": [["Rb", "2e", 0.0779, 0.25, 0.1647], ["Na", "2e", 0.7698, 0.25, 0.5037], ["Th", "2e", 0.4146, 0.25, 0.8083], ["Se", "2e", 0.1203, 0.25, 0.6611], ["Se", "2e", 0.4389, 0.25, 0.3304], ["Se", "2e", 0.6945, 0.25, 0.0156]], "relaxed_in": "r²SCAN+rVV10", "before_relaxation": {"source": "a calculated one from the Alexandria database", "space_group": "P2_1/m", "cell": {"a": 8.516, "b": 4.43, "c": 11.259, "beta": 101.35}, "sites": [["Rb", "2e", 0.1107, 0.25, 0.1693], ["Na", "2e", 0.82, 0.25, 0.4602], ["Th", "2e", 0.3868, 0.25, 0.826], ["Se", "2e", 0.0775, 0.25, 0.6778], ["Se", "2e", 0.502, 0.25, 0.3002], ["Se", "2e", 0.697, 0.25, 0.0134]]}}, "values": {"formation_energy_eV_per_atom": -1.741, "energy_above_hull_meV_per_atom": 53, "cohesive_energy_eV_per_atom": 4.48, "band_gap_eV": 2.3, "gap_is_direct": true, "least_direct_gap_eV": 2.3, "density_g_per_cm3": 5.23, "volume_Å3_per_atom": 30.53, "magnetic_order": "none", "formation_energy_with_spin_orbit_eV_per_atom": -1.741, "band_gap_with_spin_orbit_eV": 2.23, "least_direct_gap_with_spin_orbit_eV": 2.25, "dimensions_of_bonding": 3, "is_polar": false, "nearest_neighbours_Å": {"Th–Se": 2.77, "Na–Se": 2.93, "Rb–Se": 3.3}, "neighbours": {"Rb": "6 Se at 3.30 to 3.47 Å [RbSe₆ octahedron, angles 77 to 105°]", "Na": "6 Se at 2.93 to 3.30 Å [NaSe₆ octahedron, uneven bonds, angles 81 to 102°]", "Th": "6 Se at 2.77 to 3.04 Å [ThSe₆ octahedron, angles 79 to 98°]", "Se1": "1 Th at 2.77 Å, 3 Na (2 at 2.93 and 1 at 3.21 Å) and 2 Rb at 3.30 Å", "Se2": "2 Th at 2.90 Å, 3 Na (1 at 3.16 and 2 at 3.30 Å) and 1 Rb at 3.33 Å", "Se3": "3 Th (2 at 3.00 and 1 at 3.04 Å) and 3 Rb (1 at 3.41 and 2 at 3.47 Å)"}, "lowest_mixture_of_other_formulas": [{"formula": "Na2ThSe3", "space_group": "C2/m", "share_of_atoms": 0.5, "formation_energy_eV_per_atom": -1.76, "structure_is_from": "Alexandria"}, {"formula": "Rb2ThSe3", "space_group": "C2/m", "share_of_atoms": 0.5, "formation_energy_eV_per_atom": -1.828, "structure_is_from": "Alexandria"}], "energy_above_that_mixture_meV_per_atom": 53}, "notes_on_the_results": {"notes": ["DFT reaches this structure both by itself and after a learned potential has taken the relaxation's first steps. No distortion of lower symmetry was looked for, except any that an order of spins or orbitals brings, so the crystal may be unstable against one.", "The crystal's relaxation moved far from the starting structure.", "Through its 6 Se, Na shares edges with 6 Na and 3 Th, and corners with 3 Th. Through its 6 Se, Th shares edges with 3 Na and 4 Th, and corners with 3 Na. That count leaves out Rb.", "No moments survive from a start with parallel spins.", "The band gap is direct, at Γ. The valence bands are as high at the zone-boundary point k = (0, 0, 0.5), to within 0.01 eV. Here k is in the reciprocal axes of the conventional cell."], "on_the_method": {"known_error": "On compounds with a large volume per atom in our tests, it missed measured formation enthalpies by 0.06 eV per atom and volumes by 1.7% on average. Its competing phases and elements may have used any of our builds. Put on one zero, their energies agreed within 0.13 meV per atom in nine of ten, but about one magnetic run in fifty ended in another state."}}, "run_times": {"relaxation_and_ground_state": ["The learned potential PET-MAD, first guess at the structure, which DFT may not use (12 atoms): 16 s on 4 vCPUs (AMD EPYC).", "Our DFT code, r²SCAN+rVV10 single point, 3 runs (12 atoms): from 9 s (24 k-points) to 31 s (24 k-points, spin-polarised) on 4 vCPUs (Intel Xeon), summing to 60 s.", "Our DFT code, r²SCAN+rVV10 single point (12 atoms, 120 k-points): 9 s on 16 vCPUs (Intel Xeon).", "Our DFT code, r²SCAN+rVV10 relaxation, 3 runs (12 atoms): from 5 s (24 k-points, 2 steps) to 12 s (30 k-points, 6 steps) on 16 vCPUs (Intel Xeon), summing to 27 s.", "Our DFT code, r²SCAN+rVV10 single point with band energies (12 atoms, 30 k-points, bands at 72 k-points): 13 s on 16 vCPUs (Intel Xeon).", "Our DFT code, r²SCAN+rVV10 single point with band energies (12 atoms, 30 k-points, bands at 15 k-points): 14 s on 4 vCPUs (Intel Xeon).", "Our DFT code, r²SCAN+rVV10+SOC single point with band energies (12 atoms, 24 k-points, bands at 11 k-points): 13 s on 16 vCPUs (Intel Xeon).", "Together these used 23 vCPU-minutes."]}}